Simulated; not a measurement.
{"formula": "Cs2PaCl6", "space_group": "P-3m1", "property": "refractive index and optical absorption", "method": {"name": "r²SCAN+rVV10 by independent particles, moved to HSE06's gap, without excitons, local fields, phonons or spin–orbit coupling", "program": "dft", "known_error": "We have no test on magnets, and in our tests on 54 other crystals with direct gaps over 1.2 eV, it missed the refractive index measured below the gap by 3% on average."}, "notes": ["Spin–orbit coupling, which is left out, splits a partly filled f shell, and may change the gap and this spectrum markedly.", "The onsets share the error of HSE06's gap. We have no test on such magnets, and in our tests on four magnetic dioxides of actinides HSE06 missed the measured gap by 0.3 eV on average.", "The remaining notes are on the crystal's structure and ground state.", "Few compounds of Pa have been made, so a missing competing phase is likelier than usual.", "A partly filled 5f shell has several states in r²SCAN, and a calculation can end in one that is up to 0.1 eV per atom above the lowest, with another gap and another ranking of the magnetic orders.", "r²SCAN puts the filled 5f levels of protactinium too high and the empty ones too low, so the real gap may be much wider than r²SCAN's, as it was by 1.5 to 2 eV in our tests of three dioxides.", "With spin–orbit coupling a gap in r²SCAN+rVV10 is usually too narrow, so it needn't be nearer the real one than the gap without.", "r²SCAN+rVV10 can choose the wrong magnetic order, or give one to a crystal that really has none."], "caution": "Some of these results are doubtful; see the notes after them.", "values": {"refractive_index_at_long_wavelengths": 1.69, "electronic_permittivity": 2.86, "refractive_index_at_589_nm": 1.71, "refractive_index_at_589_nm_by_polarisation": {"across c": 1.72, "along c": 1.7}, "birefringence_at_long_wavelengths": 0.016, "birefringence_at_589_nm": 0.018, "abbe_number": 49, "onset_of_direct_absorption_at_1_per_μm_eV": 4.63, "onset_above_band_gap_eV": 1.24, "onset_of_direct_absorption_at_10_per_μm_eV": 6.68, "direct_absorption_at_589_nm_per_μm": 0, "efficiency_of_an_ideal_solar_cell_0.5_μm_thick_by_direct_absorption_percent": 0.1}, "structure": {"cell": {"a": 7.47, "c": 5.975}, "sites": [["Cs", "2d", "1/3", "2/3", 0.2631], ["Pa", "1a", 0, 0, 0], ["Cl", "6i", 0.1703, 0.8297, 0.7555]], "relaxed_in": "r²SCAN+rVV10", "starting_structure": "a calculated one, made by putting other elements into a structure from the Materials Project or the Crystallography Open Database and relaxing it with the learned potential PET-OMat"}, "ground_state": {"method": "r²SCAN+rVV10", "program": "dft", "energy_above_hull_meV_per_atom": 0, "magnetic_order": "ferromagnetic", "kind_of_order_is_decided_in_this_method": false}, "notes_on_the_results": {"notes": ["Every transition is moved up by 2.11 eV, which makes the least direct gap 3.39 eV, as in HSE06. That is also its band gap.", "The transition across r²SCAN+rVV10's least direct gap, at M, is forbidden or nearly so: its Kane energy 2|p|²/m is under 0.01 eV. No transition at that point up to 3.0 eV higher has a mean Kane energy of 1 eV.", "Direct absorption that is under 1 per μm, but can still matter in a thick piece, begins at the least direct gap of 3.39 eV.", "The polarisations' onsets lie close together: their spread, from where one reaches 1 per μm to where all do, is 0.06 eV.", "Up to 10 eV, the mean ε₂, smoothed by 0.1 eV, has peaks of 0.29 at 4.9 eV, 1.7 at 7.1 eV and 4.0 at 8.8 eV.", "The shift exceeds the gap that it corrects, so the strength of the absorption near the edge is uncertain. Where that absorption is strong, the index is uncertain too, even at long wavelengths. In a magnet one shift for all transitions is crude, and those within an ion's own shell, which colour many such crystals, are missing. With Pa, spin–orbit coupling could lower the edge by anything from almost nothing to about 1.2 eV, and no value from this spectrum is corrected for that. If p, d or f levels of Pa form a band edge, spin–orbit coupling mixes them, which can brighten a weak or forbidden transition, though not one that parity forbids. r²SCAN+rVV10 misplaces the f levels of Pa, so the transitions from or to them are unreliable.", "The remaining notes are on the crystal's structure and ground state.", "The ground state's moments on protactinium are the spins alone, without the orbital moments that spin–orbit coupling brings. The real moments on protactinium, and their order, may be quite different, or they may vanish.", "The magnetic order is undecided, since the lowest states are too close to rank with confidence."]}, "run_times": {"this_property": ["HSE06 single point with band energies, 2 runs (9 atoms, 36 k-points, bands at 2 k-points, spin-polarised): 50 s to 2.1 min each on 16 vCPUs.", "PBEsol+U single point, 2 runs (9 atoms, 9 k-points, spin-polarised): 7 to 9 s each on 4 vCPUs (Intel Xeon).", "PBEsol+U search for the lowest filling of the orbitals (9 atoms, 9 k-points, spin-polarised, light settings): 4 s on 4 vCPUs (Intel Xeon).", "r²SCAN+rVV10 single point with independent-particle optics, 2 runs (9 atoms, 288 k-points, spin-polarised): 23 s (1 k-point for the optics, 28 empty bands) and 2.1 min (63 empty bands, k·p interpolation between the k-points) on 16 vCPUs.", "Together these used 89 vCPU-minutes."]}}